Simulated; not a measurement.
{"formula": "La8Cu2Al", "space_group": "C2/m", "property": "orbital make-up of the electronic states", "method": {"name": "r²SCAN, with Löwdin's projections of the states", "program": "our DFT code", "known_error": "In our tests on 61 crystals, our DFT code and VASP agreed within 0.05 eV on a centre and 1 point on a share nine times in ten, but another choice of orbitals often changes a share by 10 to 60% of itself, and typically moves a centre by 0.1 eV, or by 0.3 for an early metal's d and 0.7 for a metal's p."}, "notes": ["Our DFT code projects the states on free atoms' orbitals, made orthogonal by Löwdin's method, and our own script averages over energy, so counts and shares are approximate.", "A shell's centre is the mean energy of the middle 80% of its filled states, over all its element's atoms, and its marks are the means around their 10% and 90% points. Its count includes its share of the bonds, so a formally empty shell has one too.", "Energies are from the Fermi level, and states are counted down to −12 eV, or −17 for La 5d and Al 3p. A shell may have gaps between its marks, so its centre is a mean and needn't be a level. Weight in a distant band can pull a mark far out, and the centre too.", "Densities of states are of both spins, and are converged to about 5%, except beside narrow peaks and in dips. Those at the Fermi level are averaged over about 0.1 eV, so beside a steep edge they take in its tail.", "The rest of the states lies in shells that aren't named, such as most elements' outer s, or in no orbital, as between the atoms. Most metals' empty p shells aren't projected on, so their neighbours' counts and shares take in part of that weight.", "The d shell of La is wide enough to take in part of the neighbours' states, so its weight in the filled states and at the Fermi level can be too high.", "The f shell of La is empty in the free atom, so its count is mixed in from other states, and its weight in the filled states and at the Fermi level depends much on the projection."], "caution": "The crystal's structure or ground state is in some doubt; see the notes after the results.", "structure": {"cell": {"a": 18.598, "b": 5.163, "c": 7.515, "beta": 112.53}, "sites": [["La", "4i", 0.088, 0, 0.4709], ["La", "4i", 0.1775, 0, 0.9975], ["La", "4i", 0.3105, 0, 0.6735], ["La", "4i", 0.4718, 0, 0.2304], ["Cu", "4i", 0.325, 0, 0.3024], ["Al", "2a", 0, 0, 0]], "relaxed_in": "r²SCAN", "starting_structure": "a calculated one from the Alexandria database"}, "values": {"filled_shells": {"La 5d": {"electrons_per_atom": 2.3, "centre_eV": -1.21, "lower_mark_eV": -3.3, "upper_mark_eV": -0.3}, "La 4f": {"electrons_per_atom": 0.1, "centre_eV": -0.89, "lower_mark_eV": -3.0, "upper_mark_eV": -0.1}, "Cu 3d": {"electrons_per_atom": 9.6, "centre_eV": -3.17, "lower_mark_eV": -3.3, "upper_mark_eV": -3.0}, "Al 3p": {"electrons_per_atom": 2.0, "centre_eV": -1.37, "lower_mark_eV": -2.0, "upper_mark_eV": -0.4}}, "states_at_the_fermi_level_per_eV_per_atom": 0.76, "mean_states_per_eV_per_atom_in_ranges_from_the_fermi_level": {"−1.5 to 0 eV": 1.07, "−0.3 to 0 eV": 0.93, "0 to 0.3 eV": 0.8, "0 to 1.5 eV": 1.38}, "shares_at_the_fermi_level_percent": {"La 5d": 72, "La 4f": 9, "Al 3p": 4, "Cu 3d": 2, "the rest": 14}, "states_at_the_fermi_level_per_eV_per_atom_of_its_element": {"La 5d": 0.75, "La 4f": 0.091, "Cu 3d": 0.077, "Al 3p": 0.31}}, "ground_state": {"method": "r²SCAN", "program": "our DFT code", "energy_above_hull_meV_per_atom": 24, "magnetic_order": "none"}, "notes_on_the_results": {"notes": ["Within 1.5 eV of the Fermi level the density of states, per eV and atom and averaged over about 0.1 eV, is highest (2.02) at the upper end of that range. Within 1.5 eV of the Fermi level it is lowest (0.67) at the lower end of that range.", "The remaining notes are on the crystal's structure and ground state.", "The crystal's relaxation moved far from the starting structure."]}, "run_times": {"this_property": ["Our DFT code, r²SCAN single point with density of states (11 atoms, 245 k-points, 1,690-point k-mesh for the density of states): 1.8 min on 16 vCPUs (AMD EPYC)."]}}